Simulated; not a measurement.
{"formula": "Hg5Te4Se", "space_group": "R3m", "property": "electric field gradients and quadrupole couplings", "method": {"name": "r²SCAN+rVV10", "program": "dft", "known_error": "These runs use's own PAW data, which differ from the ground state's."}, "notes": ["The gradients are for atoms at rest. Vzz is the tensor's principal value of largest size. A coupling is the size of eQVzz/h, for the isotope's tabulated quadrupole moment Q (Stone, IAEA, INDC(NDS)-0833, 2021). A site's number counts its element's sites in the structure's order.", "Spin–orbit coupling is left out, which can move the gradients at and beside Hg and Te. In our tests it moved some heavy elements' by next to nothing, and Bi's in Bi₂Se₃ by over half."], "caution": "Some of these results are doubtful; see the notes after them.", "structure": {"cell": {"a": 4.564, "c": 55.823}, "sites": [["Hg", "3a", 0, 0, 0], ["Hg", "3a", 0, 0, 0.1968], ["Hg", "3a", 0, 0, 0.3942], ["Hg", "3a", 0, 0, 0.5983], ["Hg", "3a", 0, 0, 0.7953], ["Te", "3a", 0, 0, 0.1464], ["Te", "3a", 0, 0, 0.5478], ["Te", "3a", 0, 0, 0.7449], ["Te", "3a", 0, 0, 0.9492], ["Se", "3a", 0, 0, 0.3464]], "relaxed_in": "r²SCAN+rVV10", "starting_structure": "a calculated one from the Alexandria database"}, "values": {"sites": {"Hg1": {"Vzz_1e21_V_per_m2": -0.09, "asymmetry": 0.0, "Vzz_axis": "along c (towards a neighbouring Te)", "isotope": "201Hg", "quadrupole_coupling_size_MHz": 0.802, "highest_NQR_line_MHz": 0.401}, "Hg2": {"Vzz_1e21_V_per_m2": -0.16, "asymmetry": 0.0, "Vzz_axis": "along c (towards a neighbouring Te)", "isotope": "201Hg", "quadrupole_coupling_size_MHz": 1.53, "highest_NQR_line_MHz": 0.764}, "Hg3": {"Vzz_1e21_V_per_m2": -2.01, "asymmetry": 0.0, "Vzz_axis": "along c (towards a neighbouring Se)", "isotope": "201Hg", "quadrupole_coupling_size_MHz": 18.9, "highest_NQR_line_MHz": 9.43}, "Hg4": {"Vzz_1e21_V_per_m2": 0.66, "asymmetry": 0.0, "Vzz_axis": "along c (towards a neighbouring Te)", "isotope": "201Hg", "quadrupole_coupling_size_MHz": 6.14, "highest_NQR_line_MHz": 3.07}, "Hg5": {"Vzz_1e21_V_per_m2": -0.7, "asymmetry": 0.0, "Vzz_axis": "along c (towards a neighbouring Te)", "isotope": "201Hg", "quadrupole_coupling_size_MHz": 6.52, "highest_NQR_line_MHz": 3.26}, "Te1": {"Vzz_1e21_V_per_m2": 3.35, "asymmetry": 0.0}, "Te2": {"Vzz_1e21_V_per_m2": 3.24, "asymmetry": 0.0}, "Te3": {"Vzz_1e21_V_per_m2": 3.26, "asymmetry": 0.0}, "Te4": {"Vzz_1e21_V_per_m2": 2.7, "asymmetry": 0.0}, "Se": {"Vzz_1e21_V_per_m2": -5.96, "asymmetry": 0.0}}}, "ground_state": {"method": "r²SCAN+rVV10", "program": "dft", "energy_above_hull_meV_per_atom": 14, "magnetic_order": "none"}, "notes_on_the_results": {"notes": ["At Hg1, a coarser mesh of k-points changes the gradient by 8%.", "At Hg2, a coarser mesh of k-points changes the gradient by 5%.", "At Te1, Te2, Te3, Te4 and Se, a coarser mesh of k-points may change the gradient by up to a quarter, or by 0.04 × 10²¹ V/m² where it is small.", "We haven't compared a gradient at Hg1, Hg2, Hg3, Hg4 and Hg5 with measurement, so the known error doesn't cover it.", "The remaining notes are on the crystal's structure and ground state.", "The ground state's bands, in r²SCAN+rVV10, touch or overlap only slightly, and that functional can close a real gap."]}, "run_times": {"this_property": ["r²SCAN+rVV10 single point with electric field gradients (10 atoms, 1,568 k-points): 2.0 min on 16 vCPUs (Intel Xeon).", "r²SCAN+rVV10 single point with electric field gradients on a coarser k-mesh as a check (10 atoms, 675 k-points): 2.8 min on 4 vCPUs (Intel Xeon).", "Together these used 44 vCPU-minutes."]}}